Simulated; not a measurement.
{"formula": "Cu2HgGeS4", "space_group": "I-42m", "property": "electronic permittivity and Born charges", "method": {"name": "HSE06 perturbation theory, with the ions held, on the structure from r²SCAN", "program": "dft", "known_error": "In our tests of HSE06 on 19 crystals without moments, the electronic permittivity was typically 2% from the measured one, and at worst 35% too low."}, "notes": ["The structure's stability wasn't tested in HSE06.", "The remaining notes are on the crystal's structure and ground state.", "The ground state's two gaps alone don't show whether spin–orbit coupling has inverted the bands.", "r²SCAN puts Cu's and Ag's filled d levels too high, so such a compound's gap is typically 0.6 to 1.1 eV too narrow, and can close."], "caution": "Some of these results are doubtful; see the notes after them.", "values": {"electronic_permittivity": null, "refractive_index": null, "principal_refractive_indices": null, "birefringence": null, "reflectance_below_the_gap": null, "electronic_polarisability_Å3_per_formula_unit": null, "electronic_permittivity_tensor": null, "born_charges_e": null}, "structure": {"cell": {"a": 5.507, "c": 10.494}, "sites": [["Cu", "4d", 0, 0.5, 0.25], ["Hg", "2a", 0, 0, 0], ["Ge", "2b", 0, 0, 0.5], ["S", "8i", 0.2251, 0.2251, 0.365]], "relaxed_in": "r²SCAN", "starting_structure": "a measured one from the Crystallography Open Database"}, "ground_state": {"method": "r²SCAN", "program": "dft", "energy_above_hull_meV_per_atom": 0, "magnetic_order": "none"}, "notes_on_the_results": {"notes": ["The numbers that follow are only as calculated, and are too unsure to count as results. The response to a field didn't converge with the k-points of our usual mesh, and no finer one was run.", "Electronic permittivity ε∞, with the ions held: 7.39 in the plane of a and b and 7.32 along c, with a mean of 7.37. Well below the gap and above the vibrations, the mean gives a refractive index of 2.714, and the birefringence is 0.014, with the lower index for a field along c.", "Born charges in e, as means over directions: Cu +0.85, Hg +2.69 (principal values +2.13, +2.96 and +2.96), Ge +2.95, S −1.83 (principal values −2.73, −1.64 and −1.12).", "Where the gap without exact exchange is narrow or closed, as it is here, HSE06's electronic permittivity can be far off.", "Spin–orbit coupling may invert the bands, and these values, which leave it out, could then be far off."]}, "run_times": {"this_property": ["HSE06 single point (8 atoms, 75 k-points): 26 s on 16 vCPUs (AMD EPYC).", "HSE06 DFPT permittivity and Born charges with their ground state (8 atoms, 75 k-points): 7.5 min on 16 vCPUs (AMD EPYC).", "Together these used 2.1 vCPU-hours."]}}